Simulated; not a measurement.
{"formula": "LuPtSb", "space_group": "F-43m", "property": "dielectric response", "method": {"name": "r²SCAN perturbation theory, at 0 K", "program": "dft", "known_error": "In our tests against measurements, in r²SCAN, electronic permittivities were typically 5% off (81 crystals)."}, "notes": ["The remaining notes are on the crystal's structure and ground state.", "With spin–orbit coupling a gap in r²SCAN is usually too narrow, so it needn't be nearer the real one than the gap without."], "caution": "Some of these results are doubtful; see the notes after them.", "structure": {"cell": {"a": 6.494}, "sites": [["Lu", "4a", 0, 0, 0], ["Pt", "4c", 0.25, 0.25, 0.25], ["Sb", "4b", 0.5, 0.5, 0.5]], "relaxed_in": "r²SCAN", "starting_structure": "a calculated one from the Materials Project"}, "values": {"static_permittivity": null, "electronic_permittivity": null, "ionic_permittivity": null, "refractive_index": null, "principal_refractive_indices": null, "birefringence": null, "reflectance_below_the_gap": null, "electronic_polarisability_Å3_per_formula_unit": null, "static_permittivity_tensor": null, "electronic_permittivity_tensor": null, "born_charges_e": null, "infrared_active_frequencies_cm-1": null, "permittivity_that_each_adds": null, "other_optical_frequencies_cm-1": null, "highest_polar_longitudinal_frequency_cm-1": null}, "ground_state": {"method": "r²SCAN", "program": "dft", "energy_above_hull_meV_per_atom": 0, "magnetic_order": "none"}, "notes_on_the_results": {"notes": ["The k-mesh may be coarse for the vibrations. It wasn't refined further, since a small error in their forces would change the static permittivity by under 4%.", "The numbers that follow are only as calculated, and are too unsure to count as results. In r²SCAN the least direct gap is only 0.13 eV, under our limit of 0.3 eV, below which the response to a field may not be converged.", "Electronic permittivity ε∞, with the ions held: 20.82. Well below the gap and above the vibrations, the mean gives a refractive index of 4.563. The least direct gap is only 0.13 eV in r²SCAN, whose gaps are usually too narrow, so the electronic permittivity and the figures that grow with it may be too large. In our tests r²SCAN's ε∞ was 7% above measurement in GaAs, but 29% in Cu₂O, whose band edge has d states.", "Born charges in e, as means over directions: Lu +1.83, Pt −1.98, Sb +0.15.", "Static permittivity, with the ions free and the cell held: 22.3. Of the 1.52 that the ions add to the mean permittivity, 1.26 comes from the vibration at 135 cm⁻¹ (kinetic energy 60% Pt, 20% Sb and 20% Lu) and 0.26 from that at 147 cm⁻¹ (55% Sb and 45% Lu). The polar vibrations' mean frequency, weighted by what each adds and taken over inverse squares, is 137 cm⁻¹.", "Optical vibrations at Γ, without the longitudinal shift, in cm⁻¹: 135* (×3), 147* (×3). Those marked * are infrared-active. The lowest optical vibration's kinetic energy is 60% Pt, 20% Sb and 20% Lu, and the highest one's 55% Sb and 45% Lu. With the field that a long polar wave brings, the highest frequency in any direction is 149 cm⁻¹, and that vibration's kinetic energy is 55% Lu and 42% Sb.", "Spin–orbit coupling closes the gap in r²SCAN, so these values, which leave it out, may be far off.", "The remaining notes are on the crystal's structure and ground state.", "Without spin–orbit coupling, a narrow gap in r²SCAN of a compound of Sb, Te, Hg or Tl can be too wide as well as too narrow."]}, "run_times": {"this_property": ["r²SCAN DFPT Γ-point phonons, permittivity and Born charges with their ground state (3 atoms, 8×8×8 k-mesh, 13×13×13 k-mesh for the density and further k-points of its own for the field's response): 43 s on 4 vCPUs (AMD EPYC)."]}}